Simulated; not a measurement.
{"formula": "BaCaGa", "space_group": "I4mm", "property": "magnetic ground state among collinear orders", "method": {"name": "r²SCAN", "program": "dft", "known_error": "On metals with no moment on V to Ni or in an f shell in our tests, it told rightly whether a magnet has a net moment or is an antiferromagnet in 4 of 7, gave moments to 7 of 18 that have no magnetic order, and made weak magnets' moments several times too large. Its competing phases and elements may have used any of our builds. Put on one zero, their energies agreed within 0.13 meV per atom in nine of ten, but about one magnetic run in fifty ended in another state."}, "notes": ["The moments are spins alone, and a site's is that within a sphere whose radius is about 0.4 of its atom's shortest bond."], "caution": "Some of these results are doubtful; see the notes after them.", "structure": {"cell": {"a": 3.884, "c": 14.42}, "sites": [["Ba", "2a", 0, 0, 0], ["Ca", "2a", 0, 0, 0.2572], ["Ga", "2a", 0, 0, 0.6508]], "relaxed_in": "r²SCAN", "starting_structure": "a calculated one from the Alexandria database"}, "values": {"magnetic_order": "antiferromagnetic", "kind_of_order_is_decided_in_this_method": true, "net_moment_μB_per_formula_unit": 0.0, "site_moments_μB": {"Ca": [0.04, -0.04], "Ga": [0.13, -0.13]}, "list_of_orders": [{"order": "the ground state's order", "energy_meV_per_magnetic_atom": -17.5}, {"order": "parallel spins", "energy_meV_per_magnetic_atom": 0}, {"order": "no moments", "energy_meV_per_magnetic_atom": 20}]}, "ground_state": {"method": "r²SCAN", "program": "dft", "energy_above_hull_meV_per_atom": 46}, "notes_on_the_results": {"notes": ["By their coarse meshes of k-points, the list's energies can be several meV off.", "Spins are opposed in all of the Ga–Ga pairs at 3.88 Å and in none at 5.49 Å. The spins form alternating (110) layers, 2.7 Å apart. Only some starts reach its moments, and DFT often gives such a metal moments that the real one lacks, so this one's may not be real.", "This is the lowest state found from five collinear starts. The list's distances and energies, per Ga, are from rougher runs with fewer k-points, on the structure relaxed from parallel spins. With the two compared states relaxed and with the full k-points, this state lies 17.8 meV per Ga below parallel spins. Most of the moment lies outside the spheres of the atoms that count as magnetic, so these energies aren't couplings between those atoms' spins."]}}